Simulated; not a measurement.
{"series": "Capture at the levels of Ga_Al–Si_Al in α-Al₂O₃", "what_changes": "the charge", "about": "These values are gathered from the members' own records, and the series may have further members that aren't given here. A pair of members is compared in the methods that have both. The methods disagree on it if two put it in opposite orders, each by more than any stated margin, and it's otherwise too close to tell if one is within that margin. Signs are counted likewise. A percentage is null where the mean size is within the margin. Agreement between methods doesn't show that they're right.", "quantities": [{"quantity": "the level above the valence band, in eV", "methods_and_checks": ["DFT, in supercells of 120 to 224 sites, with the screened hybrid HSE06, r²SCAN with 1/ε∞ of exact exchange (DD-r²SCAN), the middle-range hybrid HISS and plain r²SCAN. Each has its own band edges and its own curves, along the line between the two charges' minima. A small v is a vacancy. HSE06's levels passed their lab check, missing 55 measured ones, mostly in Si, Ge and GaN, by 0.13 eV on average (10% of the gap), while HISS's and r²SCAN's failed it. HSE06's differences within a host missed by 0.14 eV, nearly their own mean size, its only three in oxides were about 0.4 eV too shallow, and no gate oxide or silicon nitride was checked."], "members": [{"member": "(+1/0)", "note": "0 is never the stable charge. Its own record has further notes.", "HSE06": 7.23, "DD-r²SCAN": 8.52, "HISS": 8.09, "r²SCAN": 6.4}, {"member": "(0/-1)", "note": "0 is never the stable charge.", "HSE06": 6.69, "DD-r²SCAN": 7.93, "HISS": 7.43, "r²SCAN": 5.95}, {"member": "(-2/-3)", "note": "-2 is never the stable charge. Its own record has further notes. In Ga_Al–Si_Al(-2), Si has left its site. In Ga_Al–Si_Al(-3), Si has left its site.", "HSE06": 6.89, "DD-r²SCAN": 7.98, "HISS": 7.49, "r²SCAN": 6.14}], "agreement": {"margin": 0.03, "all methods": {"on_each_member's_sign": {"agree": 3, "disagree": 0}, "on_each_pair's_order": {"agree": 3, "disagree": 0}}, "DD-r²SCAN against HSE06": {"on_each_member's_sign": {"agree": 3, "disagree": 0}, "on_each_pair's_order": {"agree": 3, "disagree": 0}, "mean_difference": 1.21, "mean_absolute_difference_as_percent_of_the_mean_size": 17.4, "mean_absolute_difference_in_changes_between_members_as_percent_of_their_mean_size": 37.0}, "HISS against HSE06": {"on_each_member's_sign": {"agree": 3, "disagree": 0}, "on_each_pair's_order": {"agree": 3, "disagree": 0}, "mean_difference": 0.733, "mean_absolute_difference_as_percent_of_the_mean_size": 10.6, "mean_absolute_difference_in_changes_between_members_as_percent_of_their_mean_size": 48.1}, "r²SCAN against HSE06": {"on_each_member's_sign": {"agree": 3, "disagree": 0}, "on_each_pair's_order": {"agree": 3, "disagree": 0}, "mean_difference": -0.773, "mean_absolute_difference_as_percent_of_the_mean_size": 11.1, "mean_absolute_difference_in_changes_between_members_as_percent_of_their_mean_size": 16.7}}}, {"quantity": "the mean of the two charges' relaxation energies, in eV", "methods_and_checks": ["DFT, in supercells of 120 to 224 sites, with the screened hybrid HSE06, r²SCAN with 1/ε∞ of exact exchange (DD-r²SCAN), the middle-range hybrid HISS and plain r²SCAN. Each has its own band edges and its own curves, along the line between the two charges' minima. A small v is a vacancy. These missed their lab check: 20 in HSE06, mostly in GaN, were too large by 0.17 eV on average (53% of their mean), as an offset and not a factor, though changes within a host were good to 28%."], "members": [{"member": "(+1/0)", "note": "0 is never the stable charge. Its own record has further notes. HSE06's, DD-r²SCAN's, HISS's and r²SCAN's rest on an extended curve.", "HSE06": 1.88, "DD-r²SCAN": 2.02, "HISS": 2.07, "r²SCAN": 1.78}, {"member": "(0/-1)", "note": "0 is never the stable charge.", "HSE06": 1.61, "DD-r²SCAN": 1.75, "HISS": 1.8, "r²SCAN": 1.52}, {"member": "(-2/-3)", "note": "-2 is never the stable charge. Its own record has further notes. In Ga_Al–Si_Al(-2), Si has left its site. In Ga_Al–Si_Al(-3), Si has left its site.", "HSE06": 1.67, "DD-r²SCAN": 1.86, "HISS": 1.88, "r²SCAN": 1.57}], "agreement": {"margin": 0.03, "all methods": {"on_each_member's_sign": {"agree": 3, "disagree": 0}, "on_each_pair's_order": {"agree": 3, "disagree": 0}}, "DD-r²SCAN against HSE06": {"on_each_member's_sign": {"agree": 3, "disagree": 0}, "on_each_pair's_order": {"agree": 3, "disagree": 0}, "mean_difference": 0.157, "mean_absolute_difference_as_percent_of_the_mean_size": 9.1, "mean_absolute_difference_in_changes_between_members_as_percent_of_their_mean_size": 18.5}, "HISS against HSE06": {"on_each_member's_sign": {"agree": 3, "disagree": 0}, "on_each_pair's_order": {"agree": 3, "disagree": 0}, "mean_difference": 0.197, "mean_absolute_difference_as_percent_of_the_mean_size": 11.4, "mean_absolute_difference_in_changes_between_members_as_percent_of_their_mean_size": 7.4}, "r²SCAN against HSE06": {"on_each_member's_sign": {"agree": 3, "disagree": 0}, "on_each_pair's_order": {"agree": 3, "disagree": 0}, "mean_difference": -0.0967, "mean_absolute_difference_as_percent_of_the_mean_size": 5.6, "mean_absolute_difference_in_changes_between_members_as_percent_of_their_mean_size": 3.7}}}, {"quantity": "the classical barrier to capturing an electron, in eV, where the level is in the gap and the curves give one under 2.5", "methods_and_checks": ["DFT, in supercells of 120 to 224 sites, with the screened hybrid HSE06, r²SCAN with 1/ε∞ of exact exchange (DD-r²SCAN), the middle-range hybrid HISS and plain r²SCAN. Each has its own band edges and its own curves, along the line between the two charges' minima. A small v is a vacancy. These missed their lab check: half of 16 in HSE06 were 0.12 to 2.3 eV where the measured activation energy is under 0.09, so a high one doesn't show that the real capture is slow."], "members": [{"member": "(+1/0)", "note": "0 is never the stable charge. Its own record has further notes. HSE06's, DD-r²SCAN's, HISS's and r²SCAN's rest on an extended curve.", "DD-r²SCAN": 0.01, "HISS": 0.06}, {"member": "(0/-1)", "note": "0 is never the stable charge. DD-r²SCAN's and HISS's rest on an extended curve.", "HSE06": 0.0, "DD-r²SCAN": 0.04, "HISS": 0.01, "r²SCAN": 0.01}, {"member": "(-2/-3)", "note": "-2 is never the stable charge. Its own record has further notes. In Ga_Al–Si_Al(-2), Si has left its site. In Ga_Al–Si_Al(-3), Si has left its site.", "HSE06": 0.04, "DD-r²SCAN": 0.02, "HISS": 0.0, "r²SCAN": 0.06}]}]}